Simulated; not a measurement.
{"formula": "Hf6VRh5", "space_group": "Pmmn", "property": "Bader charges", "method": {"name": "r²SCAN, with Bader's analysis of the density", "program": "our DFT code", "known_error": "In our tests on over 100 crystals, our DFT code's and VASP's mean charges of an element differed by 0.01 e in the median, and by about 0.3 e at most, in perchlorates, where our DFT code's match a calculation with all the electrons."}, "notes": ["Sites are numbered by element in the order of the structure's list, and are given only where an element's atoms differ by 0.05 e or more.", "A Bader charge is not an oxidation state: in a salt it's usually smaller, and in an alloy it also counts how the atoms share the space.", "Our own script averages the atoms' charges, and gives any maximum of the density on a bond between two like atoms of a non-metal or metalloid to those atoms.", "Electrons between the atoms, as in an electride, count as an atom's unless the density has a maximum there.", "The values leave out spin–orbit coupling.", "The remaining notes are on the crystal's structure and ground state.", "r²SCAN can give a metal moments that are too large, or that the real one lacks, and can choose the wrong order."], "values": {"mean_charges_e": {"Hf": 1.49, "V": 0.16, "Rh": -1.82}, "charges_of_unlike_sites_e": {"Hf1": 1.52, "Hf2": 1.43, "Hf3": 1.52, "Rh1": -1.78, "Rh2": -1.62, "Rh3": -1.97, "Rh4": -1.84, "Rh5": -1.89}, "mean_basin_volumes_Å3": {"Hf": 14.0, "V": 14.5, "Rh": 22.4}}, "structure": {"origin_choice": 2, "cell": {"a": 4.563, "b": 6.463, "c": 14.269}, "sites": [["Hf", "4e", 0.25, 0.0009, 0.0798], ["Hf", "4e", 0.25, 0.0102, 0.7477], ["Hf", "4e", 0.25, 0.5094, 0.4148], ["V", "2a", 0.25, 0.25, 0.2466], ["Rh", "2a", 0.25, 0.25, 0.5585], ["Rh", "2a", 0.25, 0.25, 0.9223], ["Rh", "2b", 0.25, 0.75, 0.2297], ["Rh", "2b", 0.25, 0.75, 0.596], ["Rh", "2b", 0.25, 0.75, 0.8997]], "relaxed_in": "r²SCAN", "starting_structure": "a calculated one from the Alexandria database"}, "ground_state": {"method": "r²SCAN", "program": "our DFT code", "energy_above_hull_meV_per_atom": 46, "magnetic_order": "ferromagnetic"}, "notes_on_the_results": {"notes": ["The remaining notes are on the crystal's structure and ground state.", "The crystal's relaxation began in space group Immm with 12 atoms in the primitive cell, and didn't keep that symmetry."]}, "run_times": {"this_property": ["Our DFT code, r²SCAN single point with Bader charges (48 atoms, 120 k-points, spin-polarised): 9.5 min on 32 vCPUs (Intel Xeon)."]}}